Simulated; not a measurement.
{"formula": "Y2Ru3Al", "space_group": "R-3m", "property": "relaxed structure and formation energy", "method": {"name": "r²SCAN", "program": "dft", "known_error": "On alloys and other crystals with few anions or none in our tests, it missed measured formation enthalpies by 0.05 eV per atom and volumes by 1.5% on average. Its competing phases and elements may have used any of our builds. Put on one zero, their energies agreed within 0.13 meV per atom in nine of ten, but about one magnetic run in fifty ended in another state."}, "notes": ["A learned potential took the relaxation's first steps, and DFT finished it. No distortion of lower symmetry was looked for, except any that an order of spins or orbitals brings, so the crystal may be unstable against one.", "The hull is built from a list of measured and predicted phases of these elements, in the same method. Most of those were relaxed by a learned potential and then loosely by DFT, which in a few left the potential's cell as it was.", "In our tests the cohesive energies of 22 transition metals missed by 0.4 eV per atom on average, and a compound carries its elements' errors in proportion.", "The states at the Fermi level are averaged over about 0.1 eV.", "The formation energy is relative to hcp Y (ferromagnetic in r²SCAN, unlike the real metal; the moments lower that metal by about 40 meV per Y atom), hcp Ru and fcc Al.", "Our list of phases has no other structure of this formula, so none was compared.", "The calculation leaves out spin–orbit coupling, which is strong on Ru, and can change or remove the moments, and with them the order and any gap.", "r²SCAN can give a metal moments that are too large, or that the real one lacks, and can choose the wrong order."], "caution": "Some of these results are doubtful; see the notes after them.", "values": {"formation_energy_eV_per_atom": -0.468, "energy_above_hull_meV_per_atom": 0, "cohesive_energy_eV_per_atom": 5.59, "band_gap_eV": 0.0, "states_at_fermi_level_per_eV_per_atom": 0.6, "unenhanced_sommerfeld_coefficient_mJ_per_K2_per_mol_of_atoms": 1.41, "density_g_per_cm3": 7.81, "volume_Å3_per_atom": 18.01, "magnetic_order": "ferromagnetic", "kind_of_order_is_decided_in_this_method": false, "net_moment_μB_per_formula_unit": 2.02, "dimensions_of_bonding": 3, "is_polar": false, "nearest_neighbours_Å": {"Ru–Al": 2.63, "Y–Ru": 3.08}, "neighbours": {"Y": "9 Ru (3 at 3.08 and 6 at 3.14 Å), 4 Y (1 at 3.16 and 3 at 3.31 Å) and 3 Al at 3.18 Å", "Ru": "2 Al at 2.63 Å, 4 Ru at 2.72 Å and 6 Y (2 at 3.08 and 4 at 3.14 Å) [icosahedron]", "Al": "6 Ru at 2.63 Å and 6 Y at 3.18 Å [icosahedron]"}, "lowest_mixture_of_other_formulas": [{"formula": "Y2Ru2Al", "space_group": "Immm", "share_of_atoms": 0.556, "formation_energy_eV_per_atom": -0.506, "structure_is_from": "OQMD"}, {"formula": "YRu2", "space_group": "P6_3/mmc", "share_of_atoms": 0.333, "formation_energy_eV_per_atom": -0.314, "structure_is_from": "the Materials Project"}, {"formula": "RuAl", "space_group": "Pm-3m", "share_of_atoms": 0.111, "formation_energy_eV_per_atom": -0.712, "structure_is_from": "the Materials Project"}], "energy_above_that_mixture_meV_per_atom": -3}, "structure": {"cell": {"a": 5.43, "c": 12.693}, "sites": [["Y", "6c", 0, 0, 0.3756], ["Ru", "9d", 0.5, 0, 0.5], ["Al", "3a", 0, 0, 0]], "relaxed_in": "r²SCAN", "before_relaxation": {"source": "a calculated one from the Alexandria database", "space_group": "R-3m", "cell": {"a": 5.488, "c": 12.536}, "sites": [["Y", "6c", 0, 0, 0.3741], ["Ru", "9d", 0.5, 0, 0.5], ["Al", "3a", 0, 0, 0]]}}, "notes_on_the_results": {"notes": ["The magnetic order is undecided, since the lowest states are too close to rank with confidence."]}, "run_times": {"relaxation_and_ground_state": ["The learned potential PET-MAD, first guess at the structure, which DFT may not use (6 atoms): 12 s on 4 vCPUs (AMD EPYC).", "r²SCAN single point, 8 runs: from 6 s (6 atoms, 432 k-points, light settings) to 24 s (6 atoms, 432 k-points, spin-polarised, light settings) on 4 vCPUs (AMD EPYC), summing to 1.7 min.", "r²SCAN single point, 8 runs (spin-polarised): from 9 s (12 atoms, 512 k-points) to 26 s (24 atoms, 128 k-points, light settings) on 16 vCPUs, summing to 2.3 min.", "r²SCAN relaxation, 2 runs (spin-polarised): 8 s (6 atoms, 7×7×7 k-mesh, 4 steps) and 26 s (12 atoms, 512 k-points, 5 steps) on 16 vCPUs (AMD EPYC).", "r²SCAN relaxation (12 atoms, 192 k-points, spin-polarised, 8 steps): 1.9 min on 16 vCPUs (AMD EPYC).", "r²SCAN single point (12 atoms, 500 k-points, spin-polarised): 31 s on 16 vCPUs (AMD EPYC).", "r²SCAN single point with band energies (6 atoms, 1,024 k-points, bands at 247 k-points, spin-polarised): 13 s on 16 vCPUs (AMD EPYC).", "Together these used 96 vCPU-minutes."]}}